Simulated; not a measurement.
{"formula": "LaMnIrGe2", "space_group": "I-4m2", "property": "surface energy and work function", "of": {"face": "(1 0 1)", "terminations": ["Mn, with Ge at 0.49 Å beneath it as cut", "La, with Ir at 0.97 Å beneath it as cut"]}, "method": {"name": "r²SCAN on a slab", "program": "dft", "known_error": "In our r²SCAN tests on four faces of Fe and Ni, work functions were 0.25 to 1.0 eV too low, and Fe's mean surface energy matched measurement; other magnets' are untested."}, "notes": ["The slab was started in the crystal's magnetic order, and no other was tried at the face.", "The surface stress is rough: in our test on one face of a metal, it went from 0.8 to 1.9 N/m with the mesh and the thickness.", "The moments are sizes, for each element's outermost atoms, however deep those lie. Each is within a sphere whose radius is about 0.4 of its atom's shortest bond, so a change in that bond at the face changes the value by that alone.", "The cut breaks 16.5 La–Ge (3.21 to 3.22 Å), 12.3 La–Mn (3.43 to 3.44 Å), 8.2 Mn–Ir (2.93 Å), 4.1 Ir–Ge (2.51 Å), 4.1 La–Ir (3.42 Å) and 4.1 Mn–Ge (2.52 Å) bonds per nm², for the two new faces together.", "The slab's two sides differ, so its energy and stress are their means, and any pair of numbers is in the order of the terminations.", "The slab is bare and stoichiometric. A learned potential (PET-OMat) chose its cut and starting positions, from which r²SCAN relaxed it, with its middle held. A reconstruction may have been missed, and no other thickness was tried.", "The values leave out spin–orbit coupling.", "The remaining notes are on the crystal's structure and ground state.", "r²SCAN can give a metal moments that are too large, or that the real one lacks, and can choose the wrong order."], "caution": "The crystal's structure or ground state is in some doubt; see the notes after the results.", "structure": {"cell": {"a": 4.147, "c": 10.955}, "sites": [["La", "2a", 0, 0, 0], ["Mn", "2c", 0, 0.5, 0.25], ["Ir", "2d", 0, 0.5, 0.75], ["Ge", "4e", 0, 0, 0.3793]], "relaxed_in": "r²SCAN", "starting_structure": "a calculated one from the Alexandria database", "slab": {"atoms": 20, "thickness_A": 15.5, "surface_cell": {"a": 4.15, "b": 6.21, "gamma": 109.5}}}, "values": {"mean_surface_energy_J_per_m2": 1.35, "work_function_eV": [4.21, 2.29], "mean_tensile_surface_stress_averaged_over_directions_N_per_m": 0.9, "outer_atoms_move_out_from_slab_middle_A": [{"Mn": -0.28}, {"La": -0.18}], "moment_within_spheres_of_topmost_atoms_μB": [{"Mn": 3.81}, {"Mn": 3.6}], "their_moment_within_spheres_in_the_crystal_μB": [{"Mn": 3.57}, {"Mn": 3.57}]}, "ground_state": {"method": "r²SCAN", "program": "dft", "energy_above_hull_meV_per_atom": 0, "magnetic_order": "antiferromagnetic"}, "notes_on_the_results": {"notes": ["The remaining notes are on the crystal's structure and ground state.", "In its magnetic order, a distortion shifts atoms by up to 0.01 Å, which is averaged out in the structure that is given."]}, "run_times": {"this_property": ["The learned potential PET-OMat, first guess at the structure, which DFT may not use (10 atoms): 9 s on 4 vCPUs (AMD EPYC).", "The learned potential PET-OMat, screening and relaxations of candidate slabs, 3 runs (at most 96 atoms): from 51 s (1 face) to 3.1 min (13 faces) on 16 vCPUs (AMD EPYC), summing to 4.8 min.", "r²SCAN relaxation in a fixed cell, 5 runs (spin-polarised, cell with vacuum): from 43 s (20 atoms, 45 k-points, 4 steps) to 6.4 min (40 atoms, 25 k-points, 7 steps) on 16 vCPUs, summing to 14 min.", "r²SCAN single point, 10 runs (spin-polarised): from 51 s (20 atoms, 98 k-points, cell with vacuum) to 5.3 min (20 atoms, 588 k-points) on 16 vCPUs, summing to 30 min.", "Together these used 13 vCPU-hours.", "These runs were for 5 cuts of its faces together."]}}